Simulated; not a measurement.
{"formula": "YPtF7", "space_group": "P2_1/c", "property": "elastic stiffness", "method": {"name": "r²SCAN, from the stresses under strains of about 1% with the atoms relaxed, at 0 K", "program": "dft", "known_error": "In our tests of r²SCAN on semiconductors and insulators without moments, the bulk modulus was typically 6% from the measured one (167 crystals), and the shear modulus 4%, mostly too high (57)."}, "notes": ["The constants are the independent ones, in Voigt's notation, with x along a and y in the plane of a and b.", "The first three moduli are a polycrystal's, as Hill's means of Reuss's and Voigt's bounds, and they give the sound speeds and the Debye temperature. The hydrostatic bulk modulus is a single crystal's, in the limit of zero pressure. The minimum conductivity is Cahill's estimate of what vibrations alone would carry in the same solid fully disordered, at high temperature, and isn't the crystal's.", "An elastically stable crystal can still have unstable vibrations.", "The values leave out spin–orbit coupling.", "The remaining notes are on the crystal's structure and ground state.", "In our tests on compounds of Rh, Ir, Pd, Pt or Au with oxygen or a halogen, the gap in r²SCAN was typically 30 to 50% narrower than HSE06's, which may itself be too wide.", "With spin–orbit coupling a gap in r²SCAN is usually too narrow, so it needn't be nearer the real one than the gap without."], "caution": "Some of these results are doubtful; see the notes after them.", "values": {"bulk_modulus_GPa": 56.9, "shear_modulus_GPa": 32.6, "young_modulus_GPa": 82.1, "poisson_ratio": 0.26, "elastically_stable": true, "elastic_constants_GPa": {"C11": 102, "C12": 30.2, "C13": 49.9, "C22": 70.0, "C23": 47.4, "C33": 106, "C44": 53.7, "C55": 49.6, "C66": 39.0, "C15": 22.9, "C25": -18.0, "C35": -1.6, "C46": -20.6}, "density_g_per_cm3": 5.51, "hydrostatic_bulk_modulus_GPa": 54.6, "bulk_modulus_bounds_GPa": [54.6, 59.2], "shear_modulus_bounds_GPa": [26.7, 38.5], "universal_anisotropy_index": 2.3, "bulk_over_shear_modulus": 1.75, "young_moduli_along_x_y_z_GPa": [61.2, 38.9, 64.0], "linear_compressibilities_along_x_y_z_per_TPa": [5.09, 11.1, 2.1], "longitudinal_sound_speed_km_per_s": 4.27, "transverse_sound_speed_km_per_s": 2.43, "mean_sound_speed_km_per_s": 2.7, "debye_temperature_K": 334, "minimum_lattice_thermal_conductivity_W_per_m_K": 0.88}, "structure": {"cell": {"a": 8.784, "b": 5.442, "c": 11.871, "beta": 117.69}, "sites": [["Y", "4e", 0.1865, 0.2386, 0.264], ["Pt", "4e", 0.2718, 0.7418, 0.0426], ["F", "4e", 0.0234, 0.7462, 0.95], ["F", "4e", 0.0341, 0.5949, 0.7315], ["F", "4e", 0.2557, 0.5556, 0.1759], ["F", "4e", 0.2749, 0.0626, 0.4582], ["F", "4e", 0.2764, 0.0383, 0.1342], ["F", "4e", 0.294, 0.5664, 0.4136], ["F", "4e", 0.4797, 0.2254, 0.3606]], "relaxed_in": "r²SCAN", "starting_structure": "a calculated one from the Materials Project"}, "ground_state": {"method": "r²SCAN", "program": "dft", "energy_above_hull_meV_per_atom": 0, "magnetic_order": "none"}, "notes_on_the_results": {"notes": ["The crystal is so anisotropic that its polycrystal's shear modulus, and what follows from that, is only a rough guide.", "The remaining notes are on the crystal's structure and ground state.", "The ground state's band edges weren't searched for again with spin–orbit coupling, so its gap with that may be too wide."]}, "run_times": {"this_property": ["r²SCAN relaxation in a fixed cell for the elastic constants, 9 runs (36 atoms, 36 k-points): from 15 s (2 steps) to 58 s (5 steps) on 16 vCPUs, summing to 5.9 min."]}}